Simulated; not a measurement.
{"formula": "KTm2Cu3Se5", "space_group": "Cmcm", "property": "band gap under pressure", "method": {"name": "r²SCAN, from cells of slightly less and more volume with the shape and atoms relaxed, at 0 K", "program": "our DFT code", "known_error": "In our tests of r²SCAN on nine mostly stiff crystals without moments, the gap's dE/d ln V was on average 1.0 eV from the measured one and its dE/dP 7 meV per GPa, though a soft crystal's error per GPa can be many times that; none of those tests used our PAW files with 4f in the core."}, "notes": ["With 4f held in the core, the band edges are those of the other electrons, and the real crystal may have a 4f level between them.", "The remaining notes are on the crystal's structure and ground state.", "Tm is calculated as trivalent, with its 4f electrons held in the core, so their moment and levels are left out. Its PAW file is pslibrary's, regenerated with an added f projector that was set by agreement with VASP.", "Tm's empty 4f level may really lie below the conduction band, and narrow the gap.", "r²SCAN puts Cu's and Ag's filled d levels too high, so such a compound's gap is typically 0.6 to 1.1 eV too narrow, and can close."], "values": {"gap_slope_with_pressure_meV_per_GPa": -50.2, "gap_slope_with_log_volume_eV": 2.61, "least_direct_gap_slope_with_log_volume_eV": 2.16, "hydrostatic_bulk_modulus_GPa": 52.0}, "structure": {"cell": {"a": 4.061, "b": 14.281, "c": 16.764}, "sites": [["K", "4c", 0, 0.0619, 0.25], ["Tm", "8f", 0, 0.1926, 0.5935], ["Cu", "4c", 0, 0.3408, 0.25], ["Cu", "8f", 0, 0.4168, 0.5288], ["Se", "4c", 0, 0.7497, 0.25], ["Se", "8f", 0, 0.166, 0.0711], ["Se", "8f", 0, 0.4397, 0.1193]], "relaxed_in": "r²SCAN", "starting_structure": "a calculated one from the Materials Project"}, "ground_state": {"method": "r²SCAN", "program": "our DFT code", "energy_above_hull_meV_per_atom": 6, "band_gap_eV": 1.38, "magnetic_order_without_4f_moments": "none"}, "notes_on_the_results": {"notes": ["With 2% less and more volume (steps of 0.02 in ln V), and the shape and atoms relaxed, the pressure changes by +1.09 and −0.99 GPa, which is a bulk modulus of 52.0 GPa. Each 1% of volume changes a by 0.26%, b by 0.38% and c by 0.36%.", "The r²SCAN gap changes by −53 meV when squeezed and by +51 meV when stretched, so dE/d ln V is 2.61 eV and dE/dP is −50.2 meV per GPa.", "The least direct gap changes by −44 meV when squeezed and by +43 meV when stretched, so its dE/d ln V is 2.16 eV and its dE/dP is −41.6 meV per GPa."]}, "run_times": {"this_property": ["Our DFT code, r²SCAN relaxation in a fixed cell, 6 runs (22 atoms, 96 k-points): from 26 s (3 steps) to 39 s (5 steps) on 16 vCPUs, summing to 3.3 min.", "Our DFT code, r²SCAN single point with band energies, 3 runs (22 atoms, bands at 32 k-points): from 12 s (20 k-points) to 16 s (24 k-points) on 16 vCPUs, summing to 42 s.", "Together these used 64 vCPU-minutes."]}}